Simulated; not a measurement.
{"material": "amorphous SiO₂/largely crystalline HfO₂ with an oxide layer of 50% Ba and 50% V", "family": "dipole layers between amorphous silica and largely crystalline hafnia", "design": {"dopant": "Ba", "codopant": "V", "share": 50}, "added_cations_1e14_per_cm2": {"Ba": 3.63, "V": 3.63}, "method": "Learned potentials made this structure. NEP89 quenched the two films, and PET-MAD relaxed them, and then, with every mass set to 25 u, melted the middle of the stack at 5000 K, held it at 3200 K for 4.5 ps, cooled it to 1400 K in 9 ps and then to 100 K, and relaxed it. r²SCAN at 500 eV (PAW, Γ point, dipole correction) then relaxed it for up to 12 steps, towards 0.12 eV/Å. Atoms tagged 0 stayed where the potentials put them, and those tagged 2 moved as one body. The undoped stacks' and crystalline oxides' values were calculated beforehand in the DFT code, with the same PAW files. A threshold shift is the vacuum step of a blank, which is the same stack with a layer of HfO₂, less this stack's.", "check_against_measurements": "This method missed its check: for six elements, differences between mean shifts were 0.32 V off, where 0.25 was allowed and predicting no change gives 0.44. That supports a large change's direction, and not its size. The other quantities are unchecked. No measured shift was compared for Ba. No measured shift was compared for V.", "limits": "There is no silicon channel, gate metal or fixed charge, and the layer was put at the interface by hand. The potentials have no explicit long-range electrostatics. PET-MAD's energies favour large dipoles more than r²SCAN's do, so it probably exaggerates differences between layers. The slab's free faces can set its gap. The melt's height is fixed by an assumed volume for each oxide, which the added thickness mostly repeats.", "note": "This is one small glass. Its step scatters from glass to glass by 0.6 to 1.2 V, depending on the layer, so only the mean of many is a prediction. A state's shares are as the DFT code divides it among the atoms, and another division would give other shares.", "zero_of_the_shifts": "The blank only adds HfO₂ to HfO₂, which should shift nothing, yet its vacuum step lies 0.26 ± 0.05 V from that of the stack with no layer, for an unknown cause. So the zero of these shifts is unsure by about that much, and those from the blank were mostly more negative than the measured ones.", "threshold_shift_of_all_cells_V": {"mean": -0.621, "standard_error": 0.083, "cells": 127, "mean_from_the_stack_with_no_layer": -0.362}, "r2SCAN": {"vacuum_step_hafnia_less_silica_eV": -0.64, "slab_gap_eV": 1.953, "highest_filled_state_shares": {"O": 0.95, "Si": 0.02, "Hf": 0.0, "V": 0.0, "Ba": 0.03}, "lowest_empty_state_shares": {"O": 0.26, "Si": 0.0, "Hf": 0.02, "V": 0.72, "Ba": 0.0}, "threshold_shift_V": -0.987, "largest_force_left_eV_per_angstrom": 2.172, "dopants": {"Ba": {"effective_coordination_number": 6.53, "oxygen_bond_angstrom": 2.802, "share_of_its_oxygens_on_Si": 0.5, "share_of_its_oxygens_on_Hf": 0.39}, "V": {"effective_coordination_number": 3.77, "oxygen_bond_angstrom": 1.716, "share_of_its_oxygens_on_Si": 0.27, "share_of_its_oxygens_on_Hf": 0.53}}, "Si_O_Si_bridges": 43, "oxygens_on_one_Si": 10, "O_O_bonds": 0}, "structure_from_the_learned_potentials": {"cell_angstrom": [10.5, 10.5, 30.0], "elements": "O O O Si O Si Si Si O O O O O O Si O Si Si O O O O O O Si O Si O O Si Si Si O Si O O O Si Si O O O O O O O O Si O O O Si O Si O O O O O O Si O Si O Si O Si O Si O Si O O O O O O O Hf O O O O O O Hf Hf Hf O Hf O Hf O O Hf O O O O O O O O O O Hf O O Hf O O O O Hf O Hf Hf O O O O Hf O Hf O O Hf O O O Hf Hf O O Hf Hf Hf Hf O Hf Hf O O Hf O O O O O O V V O O Ba O O Ba V O O Ba Ba O O V", "tags": "1010001111111110011110001100010101011111001110111010111000000010011100001121121121221222111112221212112112221122111122222121122111112122222122211111111111111111111111", "positions_angstrom": [[3.145, 8.939, 11.529], [4.009, 0.845, 5.857], [1.121, 3.496, 12.612], [4.506, 9.771, 5.972], [3.148, 3.468, 6.324], [2.521, 4.906, 6.921], [3.324, 4.964, 9.895], [9.27, 2.98, 9.344], [2.631, 8.699, 14.364], [9.2, 7.631, 12.19], [2.139, 3.292, 15.19], [9.484, 8.922, 14.858], [1.857, 5.196, 10.519], [7.577, 9.657, 12.199], [6.658, 0.548, 16.023], [4.399, 2.02, 8.217], [7.486, 9.611, 6.163], [4.387, 2.132, 9.84], [6.423, 8.048, 13.939], [3.721, 0.851, 10.568], [5.097, 10.131, 12.556], [7.993, 0.663, 6.022], [10.472, 0.589, 6.407], [8.596, 8.468, 5.749], [4.354, 9.966, 11.143], [6.622, 4.954, 9.825], [9.773, 7.464, 6.305], [3.448, 8.718, 5.261], [9.188, 4.302, 8.434], [0.718, 3.554, 14.264], [3.411, 1.947, 6.92], [6.353, 9.507, 13.379], [0.634, 7.739, 5.416], [0.75, 4.238, 11.221], [2.069, 1.305, 7.578], [1.082, 10.1, 12.806], [4.39, 5.961, 10.595], [8.011, 8.35, 11.343], [0.117, 7.017, 11.644], [8.257, 2.961, 10.577], [2.666, 6.396, 6.213], [0.243, 10.16, 8.802], [8.695, 8.886, 9.95], [3.504, 3.408, 10.254], [10.172, 5.436, 11.53], [9.349, 5.873, 6.232], [5.52, 9.649, 9.992], [2.098, 8.848, 12.844], [0.492, 7.799, 10.266], [8.902, 1.745, 8.3], [5.862, 2.426, 10.392], [9.834, 4.478, 6.946], [6.845, 7.229, 11.16], [6.79, 3.676, 10.889], [0.201, 3.057, 10.181], [1.863, 9.152, 7.101], [10.144, 7.732, 7.882], [6.03, 9.548, 5.391], [9.42, 3.087, 6.141], [0.948, 4.583, 7.095], [9.185, 1.55, 6.7], [3.348, 5.159, 8.278], [5.898, 6.38, 10.119], [7.209, 9.273, 7.726], [2.166, 7.961, 5.987], [6.733, 4.145, 12.376], [10.147, 8.672, 9.207], [7.696, 9.97, 16.705], [1.078, 0.036, 7.462], [4.611, 9.432, 7.57], [5.838, 8.989, 8.524], [5.655, 7.423, 8.913], [0.219, 2.601, 19.418], [0.133, 4.994, 14.612], [1.735, 4.369, 24.687], [5.863, 0.832, 21.07], [8.425, 7.824, 20.935], [4.174, 0.86, 24.737], [9.833, 0.732, 19.457], [8.404, 4.171, 20.404], [1.77, 2.622, 22.73], [6.607, 0.209, 14.455], [1.734, 0.869, 24.683], [6.986, 7.863, 24.688], [5.078, 7.665, 17.244], [5.611, 4.363, 23.214], [0.363, 4.365, 23.211], [8.28, 6.112, 24.311], [3.108, 4.151, 20.473], [7.08, 2.503, 20.586], [5.941, 5.396, 16.056], [2.093, 6.195, 20.605], [7.842, 7.167, 16.395], [4.176, 4.362, 24.738], [5.611, 0.861, 23.215], [9.424, 0.864, 24.739], [3.18, 7.986, 20.874], [1.772, 9.613, 22.729], [1.347, 4.143, 17.709], [9.427, 4.364, 24.737], [8.662, 9.558, 19.168], [0.675, 7.863, 21.087], [9.743, 2.616, 22.921], [3.095, 1.102, 20.308], [10.0, 1.152, 17.274], [8.278, 9.611, 24.313], [9.748, 9.617, 22.924], [4.494, 2.611, 22.924], [7.256, 9.616, 20.644], [2.809, 1.751, 17.614], [7.021, 6.114, 22.728], [9.746, 6.114, 22.918], [5.501, 2.594, 19.166], [4.687, 4.472, 19.295], [5.901, 7.765, 20.962], [10.096, 4.602, 19.133], [8.276, 2.614, 24.314], [4.496, 9.61, 22.921], [7.022, 9.608, 22.73], [6.986, 4.366, 24.684], [1.736, 7.862, 24.681], [4.616, 0.727, 18.79], [1.772, 6.11, 22.725], [9.922, 7.934, 19.454], [0.654, 4.527, 21.032], [4.496, 6.111, 22.921], [0.36, 0.867, 23.214], [8.41, 0.9, 20.931], [0.662, 0.808, 21.139], [5.907, 4.425, 21.029], [2.107, 9.727, 20.572], [1.783, 2.611, 20.672], [9.428, 7.862, 24.734], [3.384, 9.536, 18.873], [0.363, 7.863, 23.209], [5.614, 7.861, 23.214], [3.027, 6.111, 24.31], [3.026, 2.613, 24.312], [4.176, 7.861, 24.738], [7.432, 6.049, 20.59], [3.028, 9.61, 24.312], [7.02, 2.612, 22.731], [6.983, 0.862, 24.684], [4.606, 7.996, 19.356], [5.902, 9.659, 19.137], [0.688, 9.686, 19.193], [10.353, 2.224, 14.513], [3.982, 4.145, 17.359], [8.065, 1.945, 18.724], [10.151, 8.226, 17.274], [8.81, 8.667, 16.306], [2.567, 3.305, 16.95], [9.187, 3.919, 17.34], [5.305, 0.664, 16.87], [9.603, 1.005, 12.415], [8.82, 6.235, 19.047], [3.598, 6.226, 19.16], [7.76, 5.792, 13.914], [8.741, 2.3, 17.184], [6.205, 5.934, 18.852], [7.462, 2.004, 16.037], [1.64, 6.687, 15.679], [1.481, 0.277, 15.486], [0.821, 6.307, 19.059], [1.311, 7.352, 12.664], [6.327, 6.554, 17.092]]}, "structure_after_r2SCAN": {"cell_angstrom": [10.5, 10.5, 30.0], "elements": "O O O Si O Si Si Si O O O O O O Si O Si Si O O O O O O Si O Si O O Si Si Si O Si O O O Si Si O O O O O O O O Si O O O Si O Si O O O O O O Si O Si O Si O Si O Si O Si O O O O O O O Hf O O O O O O Hf Hf Hf O Hf O Hf O O Hf O O O O O O O O O O Hf O O Hf O O O O Hf O Hf Hf O O O O Hf O Hf O O Hf O O O Hf Hf O O Hf Hf Hf Hf O Hf Hf O O Hf O O O O O O V V O O Ba O O Ba V O O Ba Ba O O V", "tags": "1010001111111110011110001100010101011111001110111010111000000010011100001121121121221222111112221212112112221122111122222121122111112122222122211111111111111111111111", "positions_angstrom": [[3.182, 8.981, 11.34], [4.009, 0.845, 5.857], [1.25, 3.473, 12.47], [4.506, 9.771, 5.972], [3.148, 3.468, 6.324], [2.521, 4.906, 6.921], [3.342, 5.011, 9.887], [9.282, 2.98, 9.335], [2.946, 8.91, 14.111], [9.209, 7.641, 12.185], [2.373, 3.117, 14.886], [9.518, 9.582, 14.236], [1.868, 5.279, 10.461], [7.589, 9.708, 12.061], [6.974, 1.207, 15.531], [4.399, 2.02, 8.217], [7.486, 9.611, 6.163], [4.413, 2.205, 9.83], [6.422, 8.55, 14.124], [3.739, 0.924, 10.529], [5.077, 10.224, 12.486], [7.993, 0.663, 6.022], [10.472, 0.589, 6.407], [8.596, 8.468, 5.749], [4.371, 10.035, 11.055], [6.676, 4.992, 9.863], [9.773, 7.464, 6.305], [3.448, 8.718, 5.261], [9.188, 4.302, 8.434], [1.039, 3.852, 14.101], [3.411, 1.947, 6.92], [6.446, 9.874, 13.254], [0.634, 7.739, 5.416], [0.793, 4.282, 11.141], [2.069, 1.305, 7.578], [1.26, 10.335, 12.69], [4.417, 5.975, 10.611], [8.031, 8.347, 11.316], [0.16, 7.083, 11.655], [8.302, 2.959, 10.591], [2.666, 6.396, 6.213], [0.243, 10.16, 8.802], [8.685, 8.824, 9.9], [3.51, 3.462, 10.254], [10.247, 5.476, 11.59], [9.349, 5.873, 6.232], [5.562, 9.703, 9.958], [2.182, 9.028, 12.697], [0.504, 7.801, 10.238], [8.902, 1.745, 8.3], [5.88, 2.51, 10.396], [9.834, 4.478, 6.946], [6.817, 7.276, 11.194], [6.861, 3.711, 10.923], [0.238, 3.115, 10.108], [1.863, 9.152, 7.101], [10.144, 7.732, 7.882], [6.03, 9.548, 5.391], [9.42, 3.087, 6.141], [0.948, 4.583, 7.095], [9.185, 1.55, 6.7], [3.348, 5.159, 8.278], [5.92, 6.4, 10.14], [7.209, 9.273, 7.726], [2.166, 7.961, 5.987], [6.867, 4.171, 12.41], [10.151, 8.673, 9.195], [7.964, 10.56, 16.16], [1.078, 0.036, 7.462], [4.611, 9.432, 7.57], [5.838, 8.989, 8.524], [5.655, 7.423, 8.913], [0.712, 3.24, 18.752], [0.885, 5.415, 14.361], [2.332, 5.01, 23.901], [6.429, 1.467, 20.242], [9.004, 8.466, 20.172], [4.771, 1.5, 23.951], [10.385, 1.362, 18.72], [8.939, 4.819, 19.642], [2.368, 3.263, 21.945], [6.851, 0.769, 13.976], [2.331, 1.509, 23.898], [7.584, 8.504, 23.902], [5.17, 8.448, 16.482], [6.209, 5.004, 22.428], [0.961, 5.006, 22.426], [8.877, 6.753, 23.526], [3.706, 4.763, 19.651], [7.722, 3.16, 19.761], [6.046, 6.151, 15.315], [2.643, 6.785, 19.818], [8.291, 7.745, 15.824], [4.774, 5.002, 23.952], [6.209, 1.502, 22.429], [10.022, 1.505, 23.954], [3.761, 8.553, 20.112], [2.37, 10.254, 21.944], [1.832, 4.752, 17.054], [10.025, 5.004, 23.951], [9.237, 10.17, 18.395], [1.254, 8.498, 20.298], [10.34, 3.257, 22.136], [3.747, 1.611, 19.942], [10.6, 1.652, 16.614], [8.875, 10.252, 23.527], [10.345, 10.258, 22.138], [5.092, 3.252, 22.138], [7.857, 10.227, 19.88], [3.189, 2.443, 17.661], [7.619, 6.755, 21.942], [10.343, 6.755, 22.132], [6.096, 3.299, 18.441], [5.28, 5.178, 18.468], [6.476, 8.407, 20.24], [10.599, 5.209, 18.43], [8.874, 3.254, 23.529], [5.094, 10.251, 22.136], [7.62, 10.249, 21.945], [7.584, 5.006, 23.898], [2.333, 8.503, 23.895], [5.232, 1.377, 18.446], [2.37, 6.751, 21.939], [10.479, 8.551, 18.683], [1.245, 5.164, 20.246], [5.094, 6.752, 22.136], [0.958, 1.508, 22.428], [8.965, 1.525, 20.193], [1.24, 1.412, 20.347], [6.453, 5.167, 20.192], [2.659, 10.297, 19.844], [2.42, 3.187, 19.848], [10.025, 8.502, 23.948], [3.947, 10.218, 18.195], [0.961, 8.504, 22.423], [6.212, 8.502, 22.429], [3.625, 6.752, 23.524], [3.624, 3.254, 23.527], [4.774, 8.502, 23.952], [7.915, 6.757, 19.758], [3.625, 10.251, 23.526], [7.617, 3.253, 21.946], [7.581, 1.503, 23.898], [5.173, 8.584, 18.604], [6.463, 10.234, 18.429], [1.283, 10.298, 18.386], [10.158, 2.995, 14.479], [4.409, 4.64, 16.594], [8.645, 2.519, 17.932], [10.662, 8.884, 16.504], [9.148, 9.281, 15.767], [3.004, 3.707, 16.513], [9.671, 4.47, 16.624], [5.658, 1.43, 16.395], [9.671, 1.119, 12.579], [9.349, 6.86, 18.291], [4.044, 6.841, 18.32], [8.364, 5.477, 13.958], [9.372, 2.832, 16.302], [6.584, 6.92, 17.997], [7.897, 2.589, 15.373], [2.514, 6.999, 15.665], [2.29, 0.369, 15.617], [1.351, 6.935, 18.261], [1.344, 7.568, 12.615], [6.5, 7.522, 15.98]]}, "run_times": ["melt and quench of 2 cells with the learned potential PET-MAD, 64 runs (166 atoms): 2,913 to 5,235 s each on 4 vCPUs (AMD EPYC, Intel Xeon).", "r²SCAN relaxation, 128 runs (166 atoms): 122 to 1,188 s each on 16 vCPUs (AMD EPYC, Intel Xeon).", "HSE06 single point, 4 runs (166 atoms): 581 to 1,053 s each on 16 vCPUs (AMD EPYC)."]}